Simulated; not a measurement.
{"formula": "YPt2In2", "space_group": "P-3m1", "property": "plasma frequency and Fermi velocity", "method": {"name": "r²SCAN", "program": "The DFT code and BoltzTraP2 26.3.1", "known_error": "In our tests on 28 metals, its plasma frequencies missed the measured ones by 13% in the median and were mostly too high, most of all in the magnets Fe and FeSn, at 1.7 and 2.6 times the measured."}, "notes": ["BoltzTraP2 interpolated the bands from 231 irreducible k-points. The sums over the Fermi surface are at 300 K, without spin–orbit coupling. The plasma frequency is Drude's, unscreened. All electrons are taken to have one mean free path λ, which isn't calculated. Correlations that make electrons heavier are left out."], "caution": "The crystal's structure or ground state is in some doubt; see the notes after the results.", "values": {"plasma_frequency_eV": 4.88, "rms_fermi_velocity_1e5_m_per_s": 8.6, "resistivity_times_mean_free_path_1e-16_ohm_m2": 18.2, "lowest_plasma_frequency_eV": 4.29, "highest_plasma_frequency_eV": 5.88, "resistivity_times_mean_free_path_along_best_axis_1e-16_ohm_m2": 12.2, "resistivity_times_mean_free_path_along_worst_axis_1e-16_ohm_m2": 24.2}, "structure": {"cell": {"a": 4.781, "c": 5.479}, "sites": [["Y", "1a", 0, 0, 0], ["Pt", "2d", "1/3", "2/3", 0.1676], ["In", "2d", "1/3", "2/3", 0.654]], "relaxed_in": "r²SCAN", "starting_structure": "a calculated one from the Alexandria database"}, "ground_state": {"method": "r²SCAN", "program": "dft", "energy_above_hull_meV_per_atom": 45, "magnetic_order": "none"}, "notes_on_the_results": {"notes": ["The plasma frequency is 4.29 eV in the ab plane and 5.88 along c, with a root mean square of 4.88. On their own k-mesh, these sums have 0.27 states per eV and atom at the Fermi level.", "The resistivity times λ is 24.2 × 10⁻¹⁶ Ω m² in the ab plane and 12.2 along c, with a harmonic mean of 18.2.", "The remaining notes are on the crystal's structure and ground state.", "Another structure of this formula, one built by analogy with a form of CePt₂In₂, in space group P2_1/m, lies 22 meV per atom below the crystal."]}, "run_times": {"this_property": ["r²SCAN single point with band energies, 3 runs (5 atoms, 448 k-points): from 10 s (bands at 102 k-points) to 17 s (bands at 320 k-points) on 4 vCPUs (AMD EPYC), summing to 38 s.", "BoltzTraP2, band interpolation and Boltzmann transport, 2 runs (5 atoms): 9 s (3 bands, 102 irreducible k-points) and 10 s (4 bands, 231 irreducible k-points) on 4 vCPUs (Intel Xeon).", "Together these used 3.8 vCPU-minutes."]}}